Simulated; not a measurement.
{"formula": "LiFeV(P2O7)2", "space_group": "P1", "property": "electric field gradients and quadrupole couplings", "method": {"name": "r²SCAN+U (U = 2.5 eV on Fe and 1 eV on V)", "program": "dft", "known_error": "In our tests on 74 crystals, none a known magnet or with a U, 83 quadrupole couplings lay typically 10% from the measured ones, but small ones can be far off, and in four salts with nearly degenerate d orbitals Fe's Mössbauer splittings were mostly 1.6 to 3 times too large."}, "notes": ["The gradients are for atoms at rest. Vzz is the tensor's principal value of largest size. A coupling is the size of eQVzz/h, for the isotope's tabulated quadrupole moment Q (Stone, IAEA, INDC(NDS)-0833, 2021). A site's number counts its element's sites in the structure's order.", "The gradients are those of the magnetic state, whose order, uneven filling of the orbitals or slight distortion can give a site a gradient or an asymmetry that the structure's symmetry forbids. Where it makes a site's atoms differ, the largest is given. An NQR line leaves out the hyperfine field of that order, which would split it.", "The remaining notes are on the crystal's structure and ground state.", "In our tests on oxides, the gap in r²SCAN with a U missed measured ones by 0.5 eV on average, and was about as often too wide as too narrow.", "r²SCAN+U can choose the wrong magnetic order, or give one to a crystal that really has none."], "caution": "Some of these results are doubtful; see the notes after them.", "values": {"sites": {"Li": {"Vzz_1e21_V_per_m2": 0.152, "asymmetry": 0.44, "isotope": "7Li", "quadrupole_coupling_size_MHz": 0.147, "highest_NQR_line_MHz": 0.076}, "Fe": {"Vzz_1e21_V_per_m2": 2.93, "asymmetry": 0.98}, "V": {"Vzz_1e21_V_per_m2": 6.88, "asymmetry": 0.41, "Vzz_axis": "towards a neighbouring O", "isotope": "51V", "quadrupole_coupling_size_MHz": 8.66, "highest_NQR_line_MHz": 1.82}, "P1": {"Vzz_1e21_V_per_m2": 3.96, "asymmetry": 0.64}, "P2": {"Vzz_1e21_V_per_m2": 4.58, "asymmetry": 0.8}, "P3": {"Vzz_1e21_V_per_m2": 5.62, "asymmetry": 0.5}, "P4": {"Vzz_1e21_V_per_m2": 6.22, "asymmetry": 0.24}, "O1": {"Vzz_1e21_V_per_m2": 8.91, "asymmetry": 0.38, "isotope": "17O", "quadrupole_coupling_size_MHz": 5.51, "highest_NQR_line_MHz": 1.61}, "O2": {"Vzz_1e21_V_per_m2": 9.21, "asymmetry": 0.31, "isotope": "17O", "quadrupole_coupling_size_MHz": 5.7, "highest_NQR_line_MHz": 1.68}, "O3": {"Vzz_1e21_V_per_m2": 13.0, "asymmetry": 0.52, "isotope": "17O", "quadrupole_coupling_size_MHz": 8.02, "highest_NQR_line_MHz": 2.29}, "O4": {"Vzz_1e21_V_per_m2": 9.33, "asymmetry": 0.36, "isotope": "17O", "quadrupole_coupling_size_MHz": 5.77, "highest_NQR_line_MHz": 1.69}, "O5": {"Vzz_1e21_V_per_m2": 9.48, "asymmetry": 0.04, "isotope": "17O", "quadrupole_coupling_size_MHz": 5.87, "highest_NQR_line_MHz": 1.76}, "O6": {"Vzz_1e21_V_per_m2": 9.57, "asymmetry": 0.42, "isotope": "17O", "quadrupole_coupling_size_MHz": 5.92, "highest_NQR_line_MHz": 1.72}, "O7": {"Vzz_1e21_V_per_m2": 12.8, "asymmetry": 0.51, "isotope": "17O", "quadrupole_coupling_size_MHz": 7.9, "highest_NQR_line_MHz": 2.26}, "O8": {"Vzz_1e21_V_per_m2": 9.37, "asymmetry": 0.31, "isotope": "17O", "quadrupole_coupling_size_MHz": 5.8, "highest_NQR_line_MHz": 1.71}, "O9": {"Vzz_1e21_V_per_m2": 9.49, "asymmetry": 0.27, "isotope": "17O", "quadrupole_coupling_size_MHz": 5.87, "highest_NQR_line_MHz": 1.74}, "O10": {"Vzz_1e21_V_per_m2": 10.2, "asymmetry": 0.15, "isotope": "17O", "quadrupole_coupling_size_MHz": 6.34, "highest_NQR_line_MHz": 1.89}, "O11": {"Vzz_1e21_V_per_m2": 10.0, "asymmetry": 0.01, "isotope": "17O", "quadrupole_coupling_size_MHz": 6.19, "highest_NQR_line_MHz": 1.86}, "O12": {"Vzz_1e21_V_per_m2": 9.47, "asymmetry": 0.17, "isotope": "17O", "quadrupole_coupling_size_MHz": 5.86, "highest_NQR_line_MHz": 1.75}, "O13": {"Vzz_1e21_V_per_m2": 9.54, "asymmetry": 0.35, "isotope": "17O", "quadrupole_coupling_size_MHz": 5.91, "highest_NQR_line_MHz": 1.73}, "O14": {"Vzz_1e21_V_per_m2": 9.4, "asymmetry": 0.31, "isotope": "17O", "quadrupole_coupling_size_MHz": 5.82, "highest_NQR_line_MHz": 1.71}}}, "structure": {"cell": {"a": 4.823, "b": 6.932, "c": 8.025, "alpha": 90.17, "beta": 90.77, "gamma": 107.61}, "sites": [["Li", "1a", -0.0001, -0.0012, 0.0005], ["Fe", "1a", 0.049, 0.0563, 0.3695], ["V", "1a", 0.622, 0.6001, 0.8591], ["P", "1a", 0.0682, 0.4218, 0.083], ["P", "1a", 0.2332, 0.847, 0.6817], ["P", "1a", 0.4392, 0.811, 0.1863], ["P", "1a", 0.6234, 0.2375, 0.5898], ["O", "1a", 0.1138, 0.836, 0.5081], ["O", "1a", 0.229, 0.935, 0.176], ["O", "1a", 0.2521, 0.5789, 0.2168], ["O", "1a", 0.2599, 0.413, 0.9341], ["O", "1a", 0.4239, 0.7068, 0.7039], ["O", "1a", 0.4342, 0.2384, 0.439], ["O", "1a", 0.4384, 0.0704, 0.7213], ["O", "1a", 0.587, 0.8115, 0.0169], ["O", "1a", 0.6572, 0.8662, 0.326], ["O", "1a", 0.701, 0.4322, 0.6928], ["O", "1a", 0.8131, 0.4952, 0.0275], ["O", "1a", 0.8957, 0.1831, 0.5516], ["O", "1a", 0.9686, 0.2189, 0.1669], ["O", "1a", 1.0032, 0.8109, 0.8172]], "relaxed_in": "r²SCAN+U (U = 2.5 eV on Fe and 1 eV on V)", "starting_structure": "a calculated one from the Materials Project"}, "ground_state": {"method": "r²SCAN+U", "program": "dft", "energy_above_hull_meV_per_atom": 8, "magnetic_order": "ferromagnetic", "kind_of_order_is_decided_in_this_method": false}, "notes_on_the_results": {"notes": ["By Löwdin's projections, V's d orbitals hold 3.04 electrons, and dxy + dx²−y² − (dxz + dyz)/2 − dz² is +0.59, with z along the axis of Vzz. These counts move charge from anions to cations, so they compare only between sites with like neighbours, and to about 0.03 electron. A positive imbalance makes Vzz more positive, but uneven p orbitals, which aren't counted, often outweigh it.", "Where the asymmetry is near 1, Vzz's sign and axis say little.", "The remaining notes are on the crystal's structure and ground state.", "The magnetic order is undecided, since the lowest states are too close to rank with confidence.", "The gap depends on the order: in r²SCAN+U and on the same k-points, another state, with opposed spins and no net moment, has a gap that is 0.18 eV wider.", "The electrons with a U may settle in several states, and this is the lowest that a search found in this cell."]}, "run_times": {"this_property": ["r²SCAN+U single point with electric field gradients (21 atoms, 160 k-points, spin-polarised): 58 s on 16 vCPUs (AMD EPYC).", "r²SCAN+U single point (21 atoms, 160 k-points, spin-polarised): 80 s on 16 vCPUs (AMD EPYC).", "Together these used 37 vCPU-minutes."]}}